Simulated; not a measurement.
{"title": "CH₃* + H* → CH₄(g), at two top atoms that face each other across a trough (Ge–CH₃ and Ge–H) on otherwise H-covered Si(110)", "sort": "recombinative desorption", "process": "epitaxy on Si from the vapour, or its doping, pretreatment or contamination", "equation": "CH₃* + H* → CH₄(g)", "surface": "H-covered Si(110): unreconstructed. Each dangling bond bears H, except at the reacting site. The site is two top atoms that face each other across a trough (Ge and Ge), of which the first bears CH₃ and the second H. In the equation, * marks a group on the surface.", "series": [{"series": "recombinative desorption, as the reaction changes (crystal: Si; face: (110); cover of the other sites: H; site: two top atoms that face each other across a trough; site's atoms: Ge and Ge)", "what_changes": "the reaction", "here": "CH₃* + H* → CH₄(g), at two top atoms that face each other across a trough (Ge–CH₃ and Ge–H)"}, {"series": "recombinative desorption, as the site changes (reaction: CH₃* + H* → CH₄(g); crystal: Si; face: (110); cover of the other sites: H; site's atoms: Ge and Ge)", "what_changes": "the site", "here": "at two top atoms that face each other across a trough (Ge–CH₃ and Ge–H)"}, {"series": "recombinative desorption, as the site's atoms change (reaction: CH₃* + H* → CH₄(g); crystal: Si; face: (110); cover of the other sites: H; site: two top atoms that face each other across a trough)", "what_changes": "the site's atoms", "here": "at two top atoms that face each other across a trough (Ge–CH₃ and Ge–H)"}], "method": {"slab": "The slab has 5 atomic layers, and was built at the bulk's r²SCAN+rVV10 lattice constants. Its lowest layer is held, as is the underside's ending of H. The top's reconstruction and cover were chosen, and weren't tested against others. For this record DFT relaxed all but the 24 held atoms of the slab's 87 (Ge₂Si₅₈CH₂₆), in a periodic cell of 11.53 by 10.87 Å at 90° (1.25 nm²) that is 25 Å high.", "dft": "Plane-wave PAW DFT in our DFT code, with a cutoff of 510 eV (around which the plane waves fade out), a 2×2 mesh of k-points shifted from Γ by 0.5 and 0.5 of a step, Gaussian smearing of 0.02 eV and a dipole correction. Each gas is one molecule in a box, at the same cutoff. Structures were converged on r²SCAN+rVV10's own forces, to 0.03 eV/Å unless a doubt says otherwise, by our optimiser, in which a learned potential only chooses the next point. Each energy is then a single point with a search for lower electronic states, magnetic ones included. The values in HSE06-D3(BJ), rev-vdW-DF2 and RPBE are such single points on r²SCAN+rVV10's structures, and not those methods' own minima or saddles. RPBE has no dispersion term, so can put a state that dispersion binds, as it does a large adsorbed molecule, far too high.", "search": "Paths were searched with the potential PET-MAD (PET-MAD-S 1.6, learned from r²SCAN without spin), with D3(BJ) added. From 1 choice of reacting atoms it relaxed 95 poses with the bonds half made, tried to climb from 1 of them to saddles, and drove the bonds from 10 other starts, and found 11 paths, repeats included. One of the lowest paths was then tried in DFT. Each saddle has a negative curvature in DFT, and was followed down on both sides. A lower path, or another reaction altogether, may exist.", "clusters": "A value “on a cluster” is the slab's in HSE06-D3(BJ), plus the named method's less HSE06-D3(BJ)'s on CH20Ge2Si6, which is cut from each structure around the reacting atoms, with H on its 12 cut bonds. A gas is its own cluster. Those runs are our DFT code's, all-electron and scalar-relativistic, with the functionals in x2c-TZVPPall with added diffuse functions, and with no counterpoise correction. CCSD(T) is on restricted Hartree–Fock orbitals, with a frozen core and frozen natural orbitals, in x2c-TZVPPall, and MP2 adds the step to x2c-QZVPPall with diffuse functions, without extrapolating. Whatever the cluster leaves out, such as most of a molecule's binding by dispersion, stays the hybrid's. As a test of the cut, the change from r²SCAN+rVV10 to HSE06-D3(BJ) in the barrier differs by 0.02 eV between cluster and slab, or 1% of that value.", "zero_point_terms": "They are harmonic, from the vibrations of 17 atoms at and around the reacting bonds, with all the others held. Each is for r²SCAN+rVV10's own states, and needn't suit a method whose value is between others."}, "known_errors": ["This sort of step missed our check against measurements. Against 6 measured barriers to the desorption of H₂ from Si, Ge and diamond, and of HCl and HBr from Ge, with zero-point terms added and the lowest of our mechanisms for each, r²SCAN+rVV10 was off by 0.33 eV on average (15% of their mean size), and too high in 4. On the same structures the error was 0.34 eV (15%) in HSE06-D3(BJ), 0.43 eV (19%) in rev-vdW-DF2, 0.49 eV (21%) in RPBE. Of 8 differences over 0.3 eV between those cases, r²SCAN+rVV10 had the right sign in 8, and was off by 0.63 eV (39%) on average. Most of the references rest on desorption peaks with an assumed prefactor, and are uncertain by about 15%. The largest misses, on diamond, are each for one mechanism. ", "In 94 random steps of this kind, a second search with two to four times the tries found a path more than 0.1 eV lower, or one with no barrier, in 6, where barriers averaged 1.0 eV. Six slower ones hadn't ended, and neither search can find a mechanism that wasn't among its routes.", "On our structures, mostly of non-metals, VASP's single points repeated 133 of r²SCAN+rVV10's barriers to 0.008 eV on average (1% of their mean size), and 159 reaction energies to 0.012 eV (1%). A finer k-mesh moved such values by under 0.01 eV on average (under 1%), and by 0.17 eV at most.", "Energies are electronic ones, extrapolated to no smearing, with no zero-point, thermal or entropy terms and no spin–orbit coupling. They hold for this slab and coverage, and the slab's size wasn't varied for this case."], "doubts": ["Some of these results are doubtful; see the notes after them."], "reacting_bonds": {"site_and_mechanism": "the two groups join and leave", "bonds_to_form": ["C84–H83"], "bonds_to_break": ["Ge5–C84", "Ge8–H83"]}, "outcome": "One saddle was found on the path.", "values": [{"quantity": "barrier", "definition": "The energy of the saddle less that of the path's start.", "eV": {"r²SCAN+rVV10": 2.4, "CCSD(T) on a cluster": 2.81, "HSE06-D3(BJ)": 2.48, "rev-vdW-DF2": 2.17, "RPBE": 2.21, "ωB97M-V on a cluster": 2.78}, "agreement": "The slab's 3 methods with dispersion span 0.31 eV, or 13% of r²SCAN+rVV10's value.", "zero_point_term_to_add_eV": {"r²SCAN+rVV10": -0.11}}, {"quantity": "reverse barrier", "definition": "The energy of the saddle less that of the path's end.", "eV": {"r²SCAN+rVV10": 1.18, "CCSD(T) on a cluster": null, "HSE06-D3(BJ)": 1.21, "rev-vdW-DF2": 1.04, "RPBE": 1.36, "ωB97M-V on a cluster": null}, "agreement": "The slab's 3 methods with dispersion span 0.17 eV, or 14% of r²SCAN+rVV10's value.", "zero_point_term_to_add_eV": {"r²SCAN+rVV10": -0.13}}, {"quantity": "reaction energy", "definition": "The energy of the products apart less that of the surface before the step. It's negative where the step releases energy. The surface after is the lowest of 3 relaxed forms.", "eV": {"r²SCAN+rVV10": 1.29, "CCSD(T) on a cluster": null, "HSE06-D3(BJ)": 1.37, "rev-vdW-DF2": 1.2, "RPBE": 0.75, "ωB97M-V on a cluster": null}, "agreement": "The slab's 3 methods with dispersion agree on the sign, and span 0.17 eV, or 13% of r²SCAN+rVV10's value. RPBE, without dispersion, has the same sign as r²SCAN+rVV10.", "zero_point_term_to_add_eV": {"r²SCAN+rVV10": 0.01}}, {"quantity": "reaction energy before anything leaves", "definition": "The energy of the path's end less that of the surface before the step.", "eV": {"r²SCAN+rVV10": 1.19, "CCSD(T) on a cluster": null, "HSE06-D3(BJ)": 1.24, "rev-vdW-DF2": 1.1, "RPBE": 0.81, "ωB97M-V on a cluster": null}, "agreement": "The slab's 3 methods with dispersion agree on the sign, and span 0.14 eV, or 12% of r²SCAN+rVV10's value. RPBE, without dispersion, has the same sign as r²SCAN+rVV10.", "zero_point_term_to_add_eV": {"r²SCAN+rVV10": 0.02}}, {"quantity": "desorption energy of what leaves", "definition": "The energy of the products apart less that of the path's end. It includes the surface's relaxation afterwards, and no barrier to it was searched for.", "eV": {"r²SCAN+rVV10": 0.1, "CCSD(T) on a cluster": null, "HSE06-D3(BJ)": 0.13, "rev-vdW-DF2": 0.1, "RPBE": -0.05, "ωB97M-V on a cluster": null}, "agreement": "The slab's 3 methods with dispersion agree on the sign, and span 0.03 eV. RPBE, without dispersion, has the opposite sign to r²SCAN+rVV10.", "zero_point_term_to_add_eV": {"r²SCAN+rVV10": -0.01}}], "rate_constants": {"about": "log₁₀ of rates in s⁻¹ over one saddle at one site, by harmonic transition-state theory. Each takes its method's energies, and r²SCAN+rVV10's quantum vibrations of the atoms that the zero-point terms cover, with those under 50 cm⁻¹ raised to that. The spread is that of the methods with dispersion. It isn't the whole error, since tunnelling, other paths, anharmonic motion and the other atoms' entropy are left out. None is given where a barrier is too low for the theory, or from a molecule that the method binds by under 3kT. They haven't been checked against measurements, and aren't rates of growth or etching.", "tables": [{"of": "From the path's start over the saddle.", "rates": [{"celsius": 400, "log10_per_second": {"r²SCAN+rVV10": -4.3, "CCSD(T) on a cluster": -7.4, "HSE06-D3(BJ)": -4.9, "rev-vdW-DF2": -2.6, "RPBE": -2.9, "ωB97M-V on a cluster": -7.1}, "spread_in_decades": 4.8}, {"celsius": 600, "log10_per_second": {"r²SCAN+rVV10": -0.3, "CCSD(T) on a cluster": -2.7, "HSE06-D3(BJ)": -0.8, "rev-vdW-DF2": 1.0, "RPBE": 0.8, "ωB97M-V on a cluster": -2.5}, "spread_in_decades": 3.7}, {"celsius": 800, "log10_per_second": {"r²SCAN+rVV10": 2.2, "CCSD(T) on a cluster": 0.3, "HSE06-D3(BJ)": 1.8, "rev-vdW-DF2": 3.3, "RPBE": 3.1, "ωB97M-V on a cluster": 0.4}, "spread_in_decades": 3.0}, {"celsius": 1000, "log10_per_second": {"r²SCAN+rVV10": 3.9, "CCSD(T) on a cluster": 2.3, "HSE06-D3(BJ)": 3.6, "rev-vdW-DF2": 4.8, "RPBE": 4.7, "ωB97M-V on a cluster": 2.4}, "spread_in_decades": 2.5}]}]}, "notes": ["CCSD(T) on a cluster gave no energy for the path's end and the surface after the step. A closed shell or a doublet on the cluster can't stand for the slab's spin.", "ωB97M-V on a cluster gave no energy for the path's end and the surface after the step. A closed shell or a doublet on the cluster can't stand for the slab's spin."], "states": {"about": "All of these are r²SCAN+rVV10's, unless a key names another method. An atom's number is its place in the cell, and a bonded neighbour is any atom within about 1.3 times the sum of the covalent radii, which at a saddle can be a mere contact. Energies count from the surface before the step, with any arriving gas far away. An imaginary wavenumber is from DFT's curvature along a direction that the optimiser's model gave, so its size is a lower limit. Stiff vibrations are the harmonic ones above 1300 cm⁻¹, of the atoms around the reacting bonds alone. Bader's charges are left out where their basins were doubtful, and on a slab with covalent bonds between like atoms, where their signs can mislead. Löwdin's are on another scale, and are too positive by the electrons that their orbitals miss, as their mean shows. Atoms' moments are Hirshfeld's. A slab's gap and edges are those of the whole thin slab at its k-points, surface states and underside included, so they aren't the material's own. Those points omit Γ, so they can overstate even the slab's gap, and serve only to compare states. Where a molecule has no bound empty level, its LUMO is a state of its box. The dipole is the whole cell's, and is positive where its positive end is on top.", "in_order": [{"state": "the surface before the step", "is": "a minimum", "energy_eV": 0.0, "lengths_Å": {"C84–H83": 3.04, "Ge5–C84": 1.98, "Ge8–H83": 1.54}, "bonded_neighbours_Å": {"Ge5": "C84 1.98, Si3 2.38, Si2 2.38, Si17 2.40", "Ge8": "H83 1.54, Si10 2.37, Si11 2.38, Si20 2.39", "H83": "Ge8 1.54", "C84": "H85 1.09, H87 1.09, H86 1.09, Ge5 1.98"}, "loewdin_charges_e": {"Ge5": 0.21, "Ge8": 0.01, "H83": -0.03, "C84": -0.66, "mean of all atoms": 0.04}, "gap_eV": {"r²SCAN+rVV10": 2.05, "HSE06-D3(BJ)": 2.49}, "band_edges_from_the_vacuum_eV": {"r²SCAN+rVV10": {"highest_filled": -5.16, "lowest_empty": -3.12}, "HSE06-D3(BJ)": {"highest_filled": -5.4, "lowest_empty": -2.91}}, "dipole_e_Å": 0.08}, {"state": "the path's start", "is": "a minimum", "energy_eV": -0.02, "lengths_Å": {"C84–H83": 3.08, "Ge5–C84": 1.97, "Ge8–H83": 1.54}, "bonded_neighbours_Å": {"Ge5": "C84 1.97, Si2 2.38, Si3 2.38, Si17 2.40", "Ge8": "H83 1.54, Si10 2.37, Si11 2.38, Si20 2.39", "H83": "Ge8 1.54", "C84": "H85 1.09, H86 1.09, H87 1.09, Ge5 1.97"}, "loewdin_charges_e": {"Ge5": 0.21, "Ge8": 0.01, "H83": -0.03, "C84": -0.66, "mean of all atoms": 0.04}, "gap_eV": {"r²SCAN+rVV10": 2.05, "HSE06-D3(BJ)": 2.49}, "dipole_e_Å": 0.08}, {"state": "the saddle", "is": "a saddle", "energy_eV": 2.38, "lengths_Å": {"C84–H83": 1.35, "Ge5–C84": 2.27, "Ge8–H83": 2.02}, "angles_deg": {"Ge5–C84–H83": 81, "Ge8–H83–C84": 159}, "imaginary_wavenumber_per_cm": 1225, "bonded_neighbours_Å": {"Ge5": "C84 2.27, Si17 2.37, Si2 2.38, Si3 2.41", "Ge8": "Si20 2.38, Si11 2.40, Si10 2.43", "H83": "C84 1.35", "C84": "H85 1.09, H86 1.09, H87 1.11, H83 1.35, Ge5 2.27"}, "loewdin_charges_e": {"Ge5": 0.21, "Ge8": -0.24, "H83": 0.18, "C84": -0.68, "mean of all atoms": 0.04}, "gap_eV": {"r²SCAN+rVV10": 1.73, "HSE06-D3(BJ)": 2.13}, "dipole_e_Å": 0.2}, {"state": "the path's end", "is": "a minimum", "energy_eV": 1.19, "lengths_Å": {"C84–H83": 1.09, "Ge5–C84": 3.82, "Ge8–H83": 5.16}, "bonded_neighbours_Å": {"Ge5": "Si2 2.37, Si3 2.37, Si17 2.37", "Ge8": "Si11 2.37, Si10 2.37, Si20 2.37", "H83": "C84 1.09", "C84": "H85 1.09, H83 1.09, H87 1.09, H86 1.09"}, "loewdin_charges_e": {"Ge5": -0.06, "Ge8": -0.06, "H83": 0.2, "C84": -0.64, "mean of all atoms": 0.04}, "moments_muB": {"cell": 0.0, "Ge8": -0.53, "Ge5": 0.51}, "gap_eV": {"r²SCAN+rVV10": 1.02, "HSE06-D3(BJ)": 1.4}, "dipole_e_Å": -0.01}, {"state": "the surface after the step", "is": "a minimum", "stiff_vibrations_per_cm": [2149, 2150, 2154, 2159], "bonded_neighbours_Å": {"Ge5": "Si2 2.37, Si3 2.37, Si17 2.37", "Ge8": "Si11 2.37, Si10 2.37, Si20 2.37"}, "loewdin_charges_e": {"Ge5": -0.06, "Ge8": -0.06, "mean of all atoms": 0.04}, "moments_muB": {"cell": 0.0, "Ge8": -0.53, "Ge5": 0.53}, "gap_eV": {"r²SCAN+rVV10": 1.02, "HSE06-D3(BJ)": 1.39}, "band_edges_from_the_vacuum_eV": {"r²SCAN+rVV10": {"highest_filled": -5.06, "lowest_empty": -4.04}, "HSE06-D3(BJ)": {"highest_filled": -5.23, "lowest_empty": -3.83}}, "dipole_e_Å": -0.03}, {"state": "the leaving gas", "is": "a molecule of CH₄", "lengths_Å": {"C84–H83": 1.09}, "bonded_neighbours_Å": {"H83": "C84 1.09", "C84": "H87 1.09, H85 1.09, H86 1.09, H83 1.09"}, "loewdin_charges_e": {"H83": 0.21, "C84": -0.65, "mean of all atoms": 0.04}, "homo_lumo_gap_eV": {"r²SCAN+rVV10": 9.74, "HSE06-D3(BJ)": 10.18}}]}, "structures": {"about": "Positions in Å of the reacting groups and the atoms that hold them, with the vacuum along +z. The slab is periodic in its plane, so two bonded atoms may be printed a cell apart. The minima and saddles are r²SCAN+rVV10's.", "the path's start": "Si2 3.81 1.32 14.87; Si3 7.72 1.33 14.87; Ge5 5.76 2.68 14.96; Ge8 3.83 6.84 14.90; Si10 1.88 8.19 14.88; Si11 5.80 8.18 14.89; Si17 5.77 4.08 13.01; Si20 3.84 5.43 12.97; H83 3.80 5.96 16.16; C84 5.73 3.62 16.69; H85 6.51 4.38 16.73; H86 4.76 4.09 16.83; H87 5.90 2.88 17.47", "the saddle": "Si2 3.76 1.35 14.87; Si3 7.66 1.43 14.91; Ge5 5.66 2.77 14.77; Ge8 3.95 6.48 15.10; Si10 2.04 7.98 14.95; Si11 5.75 8.07 14.89; Si17 5.75 4.17 12.86; Si20 3.83 5.50 12.93; H83 4.75 4.78 15.83; C84 5.37 3.95 16.69; H85 6.01 4.76 17.04; H86 4.46 3.85 17.28; H87 5.95 3.04 16.96", "the path's end": "Si2 3.81 1.36 14.90; Si3 7.71 1.36 14.90; Ge5 5.76 2.71 14.88; Ge8 3.85 6.81 14.88; Si10 1.90 8.15 14.90; Si11 5.80 8.16 14.90; Si17 5.77 4.09 12.95; Si20 3.84 5.42 12.95; H83 6.92 4.05 17.98; C84 7.00 3.08 18.47; H85 7.30 3.23 19.51; H86 6.04 2.58 18.43; H87 7.75 2.48 17.96"}, "notes_on_the_results": {"doubts": ["A further relaxation, which began with an unpaired electron on each lone dangling bond, lowered the path's end by 0.21 eV in r²SCAN+rVV10, and the values use that form. The way to it wasn't calculated, and any other state with two such bonds may be too high by about as much."]}, "run_times": ["relaxations with the learned potential PET-MAD and D3(BJ) (87 atoms): 20 s on 8 vCPUs (Intel Xeon).", "search for the step's paths with the learned potential PET-MAD and D3(BJ) (87 atoms): 669 s on 16 vCPUs (AMD EPYC).", "r²SCAN+rVV10 relaxation in our DFT code, with the learned potential PET-MAD choosing the steps, 9 runs (82 to 89 atoms): 38 to 338 s each on 16 vCPUs (AMD EPYC, Intel Xeon).", "r²SCAN+rVV10 single point in our DFT code, with a search for lower electronic states, 12 runs (82 to 87 atoms): 50 to 222 s each on 16 vCPUs (AMD EPYC).", "r²SCAN+rVV10 search for saddles and their ends in our DFT code, with the learned potential PET-MAD choosing the steps (87 atoms): 706 s on 16 vCPUs (AMD EPYC).", "r²SCAN+rVV10 relaxation of a molecule in our DFT code, with the learned potential PET-MAD choosing the steps (5 atoms): 22 s on 8 vCPUs (AMD EPYC).", "r²SCAN+rVV10 single point of a molecule in our DFT code, with a search for lower electronic states (5 atoms): 21 s on 8 vCPUs (AMD EPYC).", "rev-vdW-DF2 single point of a molecule in our DFT code, with a search for lower electronic states (5 atoms): 18 s on 8 vCPUs (Intel Xeon).", "RPBE single point of a molecule in our DFT code, with a search for lower electronic states (5 atoms): 11 s on 8 vCPUs (Intel Xeon).", "HSE06-D3(BJ) single point of a molecule in our DFT code, with a search for lower electronic states (5 atoms): 13 s on 8 vCPUs (AMD EPYC).", "rev-vdW-DF2 single point in our DFT code, with a search for lower electronic states (87 atoms): 48 s on 16 vCPUs (AMD EPYC).", "RPBE single point in our DFT code, with a search for lower electronic states (87 atoms): 50 s on 16 vCPUs (Intel Xeon).", "HSE06-D3(BJ) single point in our DFT code, with a search for lower electronic states (87 atoms): 14 s on one H200.", "rev-vdW-DF2 single points on 4 structures in our DFT code, with a search for lower electronic states (87 atoms): 645 s on 16 vCPUs (Intel Xeon).", "RPBE single points on 4 structures in our DFT code, with a search for lower electronic states (87 atoms): 271 s on 16 vCPUs (Intel Xeon).", "HSE06-D3(BJ) single points on 4 structures in our DFT code, with a search for lower electronic states (87 atoms): 1,105 s on 16 vCPUs (AMD EPYC).", "r²SCAN+rVV10 force constants by finite differences in our DFT code, 5 runs (82 to 87 atoms): 610 to 3,089 s each on 16 vCPUs (AMD EPYC, Intel Xeon).", "r²SCAN+rVV10 force constants by finite differences in our DFT code (5 atoms): 94 s on 8 vCPUs (AMD EPYC).", "single points of a molecule or a capped cluster in HSE06-D3(BJ), ωB97M-V, r²SCAN+rVV10, in a triple-zeta basis, in our DFT code, 4 runs (5 to 29 atoms): 4 to 55 s each on 8 vCPUs (AMD EPYC, Intel Xeon).", "CCSD(T) of a molecule or a capped cluster in a triple-zeta basis, with MP2 in a quadruple-zeta one, in our DFT code, 3 runs (29 atoms): 287 to 597 s each on 32 vCPUs (AMD EPYC, Intel Xeon).", "CCSD(T) of a molecule or a capped cluster in a triple-zeta basis, with MP2 in a quadruple-zeta one, in our DFT code (5 atoms): 4 s on 8 vCPUs (AMD EPYC)."]}